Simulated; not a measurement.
{"formula": "Tl2PbCl8", "space_group": "C2/m", "property": "orbital make-up of the electronic states", "method": {"name": "r²SCAN+rVV10, with Löwdin's projections of the states", "program": "our DFT code", "known_error": "In our tests on 61 crystals, our DFT code and VASP agreed within 0.05 eV on a centre and 1 point on a share nine times in ten, but another choice of orbitals often changes a share by 10 to 60% of itself, and typically moves a centre by 0.1 eV, or by 0.3 for an early metal's d and 0.7 for a metal's p."}, "notes": ["Our DFT code projects the states on free atoms' orbitals, made orthogonal by Löwdin's method, and our own script averages over energy, so counts and shares are approximate.", "A shell's centre is the mean energy of the middle 80% of its filled states, over all its element's atoms, and its marks are the means around their 10% and 90% points. Its count includes its share of the bonds, so a formally empty shell has one too.", "Energies are from the valence-band top, and states are counted down to −17 eV. A shell may have gaps between its marks, so its centre is a mean and needn't be a level. Weight in a distant band can pull a mark far out, and the centre too.", "The shares of the highest filled and the lowest empty state are means over any states that are degenerate with them. Those within 0.3 eV can differ, since a flatter band nearby can outweigh that state.", "The rest of the states lies in shells that aren't named, such as most elements' outer s, or in no orbital, as between the atoms.", "These states are calculated without spin–orbit coupling, which would split Pb 6p and Tl 6p.", "The remaining notes are on the crystal's structure and ground state.", "The gap of a halide in r²SCAN+rVV10 is typically 25 to 35% too narrow, by our tests."], "caution": "The crystal's structure or ground state is in some doubt; see the notes after the results.", "structure": {"cell": {"a": 13.835, "b": 6.982, "c": 6.715, "beta": 105.5}, "sites": [["Tl", "4i", 0.2366, 0, 0.733], ["Pb", "2a", 0, 0, 0], ["Cl", "4i", 0.1774, 0, 0.3374], ["Cl", "4i", 0.4107, 0, 0.7531], ["Cl", "8j", 0.1264, 0.2513, 0.8151]], "relaxed_in": "r²SCAN+rVV10", "starting_structure": "a calculated one from the Alexandria database"}, "values": {"filled_shells": {"Tl 6s": {"electrons_per_atom": 1.1, "centre_eV": -5.99, "lower_mark_eV": -13.4, "upper_mark_eV": -4.7}, "Tl 6p": {"electrons_per_atom": 1.3, "centre_eV": null, "lower_mark_eV": null, "upper_mark_eV": -1.7}, "Pb 6s": {"electrons_per_atom": 2.0, "centre_eV": -5.85, "lower_mark_eV": -6.9, "upper_mark_eV": -0.4}, "Pb 6p": {"electrons_per_atom": 1.2, "centre_eV": null, "lower_mark_eV": null, "upper_mark_eV": -1.4}, "Cl 3p": {"electrons_per_atom": 5.4, "centre_eV": -1.48, "lower_mark_eV": -3.6, "upper_mark_eV": -0.5}}, "shares_within_0.3_eV_of_the_valence_band_top_percent": {"Cl 3p": 87, "Pb 6s": 11, "the rest": 1}, "shares_within_0.3_eV_of_the_conduction_band_bottom_percent": {"Cl 3p": 46, "Tl 6s": 45, "Pb 6p": 2, "Tl 6p": 1, "the rest": 6}, "shares_of_the_highest_filled_state_percent": {"Cl 3p": 85, "Pb 6s": 14, "the rest": 1}, "shares_of_the_lowest_empty_state_percent": {"Cl 3p": 45, "Tl 6s": 45, "Pb 6p": 3, "Tl 6p": 1, "the rest": 6}}, "ground_state": {"method": "r²SCAN+rVV10", "program": "our DFT code", "energy_above_hull_meV_per_atom": 71, "magnetic_order": "none"}, "notes_on_the_results": {"notes": ["Part of Tl 6p lies far down, among the s bands, which pull its lower mark down to −14.3 eV, and can pull its centre too, which comes out at −6.54 eV, so neither is given as a value.", "Part of Pb 6p lies far down, among the s bands, which pull its lower mark down to −14.2 eV, and can pull its centre too, which comes out at −3.88 eV, so neither is given as a value.", "The remaining notes are on the crystal's structure and ground state.", "The crystal's relaxation moved far from the starting structure.", "Another structure of this formula, one from Alexandria in space group C2/c, lies 7 meV per atom below the crystal."]}, "run_times": {"this_property": ["Our DFT code, r²SCAN+rVV10 single point with density of states (11 atoms, 4×4×4 k-mesh, 9×9×9 k-mesh for the density of states): 39 s on 16 vCPUs (Intel Xeon)."]}}